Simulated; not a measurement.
{"material": "amorphous SiO₂/largely crystalline HfO₂ with an oxide layer of 75% Ti and 25% W", "family": "dipole layers between amorphous silica and largely crystalline hafnia", "design": {"dopant": "W", "codopant": "Ti", "share": 75}, "added_cations_1e14_per_cm2": {"Ti": 5.44, "W": 1.81}, "method": "Learned potentials made this structure. NEP89 quenched the two films, and PET-MAD relaxed them, and then, with every mass set to 25 u, melted the middle of the stack at 5000 K, held it at 3200 K for 4.5 ps, cooled it to 1400 K in 9 ps and then to 100 K, and relaxed it. r²SCAN at 500 eV (PAW, Γ point, dipole correction) then relaxed it for up to 12 steps, towards 0.12 eV/Å. Atoms tagged 0 stayed where the potentials put them, and those tagged 2 moved as one body. The undoped stacks' and crystalline oxides' values were calculated beforehand in the DFT code, with the same PAW files. A threshold shift is the vacuum step of a blank, which is the same stack with a layer of HfO₂, less this stack's.", "check_against_measurements": "This method missed its check: for six elements, differences between mean shifts were 0.32 V off, where 0.25 was allowed and predicting no change gives 0.44. That supports a large change's direction, and not its size. The other quantities are unchecked. Measured with Ti alone, in other stacks: about +0.25 V for 1 nm of its oxide (Maeng et al., Applied Physics Letters 96, 082905, 2010). No measured shift was compared for W.", "limits": "There is no silicon channel, gate metal or fixed charge, and the layer was put at the interface by hand. The potentials have no explicit long-range electrostatics. PET-MAD's energies favour large dipoles more than r²SCAN's do, so it probably exaggerates differences between layers. The slab's free faces can set its gap. The melt's height is fixed by an assumed volume for each oxide, which the added thickness mostly repeats.", "note": "This is one small glass. Its step scatters from glass to glass by 0.6 to 1.2 V, depending on the layer, so only the mean of many is a prediction. A state's shares are as the DFT code divides it among the atoms, and another division would give other shares.", "zero_of_the_shifts": "The blank only adds HfO₂ to HfO₂, which should shift nothing, yet its vacuum step lies 0.26 ± 0.05 V from that of the stack with no layer, for an unknown cause. So the zero of these shifts is unsure by about that much, and those from the blank were mostly more negative than the measured ones. This layer's mean shift is negative from the blank and positive from the stack with no layer, so the calculation doesn't show which way it moves a threshold.", "threshold_shift_of_all_cells_V": {"mean": -0.244, "standard_error": 0.078, "cells": 125, "mean_from_the_stack_with_no_layer": 0.011}, "r2SCAN": {"vacuum_step_hafnia_less_silica_eV": -0.219, "slab_gap_eV": 2.361, "highest_filled_state_shares": {"O": 0.96, "Si": 0.0, "Hf": 0.04, "Ti": 0.0, "W": 0.0}, "lowest_empty_state_shares": {"O": 0.22, "Si": 0.0, "Hf": 0.02, "Ti": 0.62, "W": 0.14}, "threshold_shift_V": -1.709, "largest_force_left_eV_per_angstrom": 1.229, "dopants": {"Ti": {"effective_coordination_number": 4.27, "oxygen_bond_angstrom": 1.867, "share_of_its_oxygens_on_Si": 0.32, "share_of_its_oxygens_on_Hf": 0.52}, "W": {"effective_coordination_number": 4.33, "oxygen_bond_angstrom": 1.824, "share_of_its_oxygens_on_Si": 0.22, "share_of_its_oxygens_on_Hf": 0.44}}, "Si_O_Si_bridges": 42, "oxygens_on_one_Si": 12, "O_O_bonds": 0}, "structure_from_the_learned_potentials": {"cell_angstrom": [10.5, 10.5, 29.0], "elements": "O O O O Si O O Si Si Si O O Si O O O O Si Si O O O O O Si Si O Si O O O O O Si Si Si O Si Si Si Si O O O O O O Si O O O O O O O O O O Si Si Si O O Si O O Si O O O Si O O O O O Hf O O Hf O O O O Hf O O O O O O O Hf O Hf O Hf O O Hf O O Hf Hf Hf Hf O Hf Hf O O Hf O O Hf O O O O O O Hf Hf O Hf O O O O O Hf Hf Hf O O Hf O Hf O O Hf O O O O O O O O O Ti O Ti Ti O Ti O O W O O O O O O Ti Ti O W O", "tags": "10110100000110001001000101100101011111111000110110010101111011101001000121111222212212211111221112221112111221121212212121112112121222221221122211111111111111111111111111", "positions_angstrom": [[2.491, 7.9, 9.242], [8.428, 9.501, 7.267], [1.264, 2.516, 9.456], [0.165, 6.582, 13.072], [6.46, 1.243, 5.791], [6.642, 4.427, 11.865], [7.334, 5.438, 5.508], [0.918, 10.482, 6.305], [5.293, 10.36, 8.036], [8.407, 6.592, 5.966], [3.147, 2.494, 5.874], [9.268, 4.863, 11.788], [7.74, 9.413, 10.745], [2.041, 4.934, 5.844], [6.105, 4.55, 7.758], [6.341, 0.931, 7.383], [5.028, 10.386, 9.663], [0.314, 2.493, 8.118], [7.405, 8.448, 7.963], [3.001, 6.932, 13.115], [0.814, 1.424, 7.028], [8.409, 8.034, 5.136], [5.873, 8.886, 7.574], [6.291, 1.535, 14.015], [0.693, 5.272, 6.712], [4.957, 9.966, 11.255], [4.581, 0.58, 12.372], [3.574, 0.929, 5.919], [9.287, 2.164, 8.511], [5.042, 3.088, 10.083], [3.861, 0.274, 7.395], [3.882, 8.797, 11.539], [2.281, 0.068, 5.407], [1.426, 9.129, 9.015], [3.873, 5.667, 13.597], [0.287, 5.386, 11.989], [8.286, 2.629, 11.054], [1.175, 6.883, 9.39], [8.808, 1.577, 9.981], [8.106, 3.793, 12.195], [2.824, 8.486, 12.716], [7.872, 6.982, 7.458], [10.147, 10.115, 5.356], [5.003, 0.852, 5.121], [6.419, 9.406, 11.655], [0.168, 8.196, 9.563], [0.218, 3.897, 7.377], [4.705, 1.252, 13.862], [1.64, 1.371, 12.034], [9.927, 5.966, 5.941], [1.153, 6.205, 7.939], [4.935, 5.416, 9.871], [7.592, 0.254, 5.13], [1.346, 8.856, 12.145], [3.555, 4.084, 7.885], [7.814, 0.335, 9.919], [4.088, 4.72, 12.289], [4.205, 0.638, 15.351], [1.258, 1.27, 10.478], [6.264, 4.364, 6.126], [5.202, 4.426, 11.148], [1.899, 10.479, 9.766], [0.96, 5.851, 10.587], [4.898, 4.13, 8.798], [10.161, 0.868, 10.695], [6.743, 2.852, 5.676], [3.355, 4.049, 6.259], [1.25, 4.218, 12.556], [0.94, 9.397, 7.509], [4.732, 4.597, 5.57], [8.635, 9.6, 5.658], [7.585, 8.342, 9.562], [4.52, 9.568, 22.064], [10.207, 8.207, 15.759], [8.722, 8.148, 20.241], [3.107, 2.458, 17.877], [9.757, 6.629, 14.769], [7.288, 0.821, 23.823], [1.991, 9.566, 21.858], [0.748, 2.568, 23.446], [7.288, 7.824, 23.835], [5.629, 3.393, 15.731], [7.288, 4.316, 23.83], [4.845, 4.322, 23.872], [2.262, 2.535, 19.667], [4.845, 7.816, 23.875], [4.524, 2.57, 22.059], [0.656, 7.914, 19.792], [8.733, 0.632, 20.205], [7.959, 2.476, 18.684], [3.48, 4.268, 20.181], [9.061, 1.469, 15.666], [5.993, 2.568, 23.452], [9.767, 9.567, 22.067], [2.088, 6.008, 16.528], [3.954, 5.793, 17.372], [4.998, 2.245, 17.439], [4.846, 0.82, 23.875], [7.24, 6.076, 21.874], [5.992, 9.568, 23.456], [6.421, 9.214, 19.34], [1.432, 5.812, 18.323], [7.592, 4.508, 18.355], [0.743, 6.068, 23.448], [9.717, 2.535, 19.725], [10.323, 9.675, 19.818], [5.544, 1.015, 18.949], [3.405, 7.818, 22.343], [5.988, 6.069, 23.456], [5.625, 3.976, 18.241], [10.274, 10.294, 14.036], [8.652, 7.82, 22.357], [8.775, 4.385, 20.139], [7.238, 9.57, 21.87], [4.471, 9.741, 19.563], [4.522, 6.07, 22.056], [10.101, 4.322, 23.877], [7.471, 8.354, 17.39], [2.042, 7.821, 23.822], [0.739, 1.052, 19.816], [9.768, 6.072, 22.062], [0.057, 5.948, 19.735], [7.45, 0.462, 18.508], [0.116, 2.811, 17.903], [3.408, 4.319, 22.34], [7.839, 6.969, 14.446], [0.741, 3.945, 20.076], [1.995, 2.571, 21.858], [3.905, 7.754, 20.006], [2.042, 4.315, 23.815], [4.351, 5.856, 19.38], [3.41, 0.818, 22.341], [8.656, 4.32, 22.355], [10.102, 0.82, 23.875], [9.771, 2.572, 22.063], [0.747, 9.566, 23.447], [3.78, 9.712, 17.652], [8.659, 0.819, 22.352], [2.042, 0.816, 23.811], [1.486, 10.376, 16.221], [10.123, 3.163, 16.109], [1.992, 6.075, 21.862], [10.099, 7.816, 23.879], [7.244, 2.574, 21.869], [6.35, 6.144, 19.336], [6.731, 1.219, 16.706], [3.16, 5.039, 14.961], [5.31, 5.954, 14.293], [8.973, 9.207, 11.76], [2.983, 9.377, 14.053], [7.354, 2.351, 15.252], [8.263, 3.363, 13.745], [5.177, 5.155, 15.971], [1.948, 2.746, 13.355], [6.567, 6.165, 16.57], [7.507, 7.56, 19.079], [2.489, 7.872, 16.121], [9.422, 10.096, 17.873], [3.033, 9.646, 15.951], [5.27, 8.522, 15.457], [1.042, 2.526, 14.809], [0.286, 5.205, 15.753], [3.351, 0.796, 20.251], [7.939, 9.476, 15.3], [8.236, 3.905, 16.458], [9.632, 10.001, 15.867], [10.481, 10.008, 12.362], [8.88, 6.222, 18.457], [6.894, 7.962, 15.707], [3.7, 2.515, 13.717]]}, "structure_after_r2SCAN": {"cell_angstrom": [10.5, 10.5, 29.0], "elements": "O O O O Si O O Si Si Si O O Si O O O O Si Si O O O O O Si Si O Si O O O O O Si Si Si O Si Si Si Si O O O O O O Si O O O O O O O O O O Si Si Si O O Si O O Si O O O Si O O O O O Hf O O Hf O O O O Hf O O O O O O O Hf O Hf O Hf O O Hf O O Hf Hf Hf Hf O Hf Hf O O Hf O O Hf O O O O O O Hf Hf O Hf O O O O O Hf Hf Hf O O Hf O Hf O O Hf O O O O O O O O O Ti O Ti Ti O Ti O O W O O O O O O Ti Ti O W O", "tags": "10110100000110001001000101100101011111111000110110010101111011101001000121111222212212211111221112221112111221121212212121112112121222221221122211111111111111111111111111", "positions_angstrom": [[2.515, 7.947, 9.19], [8.428, 9.501, 7.267], [1.284, 2.564, 9.424], [-0.082, 6.305, 13.189], [6.46, 1.243, 5.791], [6.735, 4.655, 11.673], [7.334, 5.438, 5.508], [0.918, 10.482, 6.305], [5.293, 10.36, 8.036], [8.407, 6.592, 5.966], [3.147, 2.494, 5.874], [9.401, 4.801, 11.327], [7.797, 9.34, 10.735], [2.041, 4.934, 5.844], [6.105, 4.55, 7.758], [6.341, 0.931, 7.383], [5.087, 10.383, 9.643], [0.314, 2.493, 8.118], [7.405, 8.448, 7.963], [3.002, 7.04, 13.236], [0.814, 1.424, 7.028], [8.409, 8.034, 5.136], [5.873, 8.886, 7.574], [6.566, 1.534, 13.663], [0.693, 5.272, 6.712], [5.033, 9.907, 11.206], [4.672, 0.569, 12.238], [3.574, 0.929, 5.919], [9.287, 2.164, 8.511], [5.058, 3.169, 10.121], [3.861, 0.274, 7.395], [3.956, 8.738, 11.463], [2.281, 0.068, 5.407], [1.431, 9.153, 9.007], [3.998, 5.802, 13.549], [0.3, 5.367, 11.918], [8.132, 2.632, 10.9], [1.218, 6.919, 9.377], [8.826, 1.56, 9.973], [8.163, 3.917, 11.885], [2.878, 8.533, 12.642], [7.872, 6.982, 7.458], [10.147, 10.115, 5.356], [5.003, 0.852, 5.121], [6.48, 9.346, 11.643], [0.18, 8.213, 9.542], [0.218, 3.897, 7.377], [4.947, 1.389, 13.607], [1.901, 1.491, 11.943], [9.927, 5.966, 5.941], [1.153, 6.205, 7.939], [4.923, 5.492, 9.758], [7.592, 0.254, 5.13], [1.4, 8.759, 12.023], [3.555, 4.084, 7.885], [7.933, 0.252, 9.913], [4.15, 4.959, 12.179], [4.372, 0.921, 15.121], [1.32, 1.357, 10.483], [6.264, 4.364, 6.126], [5.25, 4.585, 11.07], [1.84, 10.513, 9.761], [1.108, 5.992, 10.659], [4.898, 4.13, 8.798], [10.209, 0.997, 10.792], [6.743, 2.852, 5.676], [3.355, 4.049, 6.259], [1.289, 4.199, 12.429], [0.94, 9.397, 7.509], [4.732, 4.597, 5.57], [8.635, 9.6, 5.658], [7.591, 8.288, 9.55], [4.568, 9.881, 21.626], [10.18, 8.126, 15.498], [8.844, 8.399, 19.824], [3.364, 2.787, 17.449], [9.582, 6.268, 14.945], [7.337, 1.135, 23.385], [2.039, 9.88, 21.419], [0.797, 2.882, 23.008], [7.336, 8.137, 23.397], [5.987, 3.516, 15.246], [7.336, 4.63, 23.391], [4.893, 4.636, 23.434], [2.374, 2.846, 19.166], [4.893, 8.13, 23.436], [4.572, 2.884, 21.62], [0.826, 8.224, 19.423], [8.831, 0.957, 19.785], [8.354, 2.756, 18.045], [3.606, 4.552, 19.752], [9.307, 1.685, 15.356], [6.042, 2.882, 23.014], [9.815, 9.881, 21.628], [2.408, 6.181, 16.314], [4.304, 6.079, 17.067], [5.185, 2.338, 16.921], [4.895, 1.134, 23.436], [7.288, 6.39, 21.436], [6.04, 9.881, 23.017], [6.59, 9.462, 18.892], [1.89, 6.168, 18.172], [7.826, 4.789, 17.879], [0.792, 6.382, 23.01], [9.872, 2.831, 19.373], [10.492, 9.965, 19.517], [5.786, 1.332, 18.588], [3.454, 8.132, 21.905], [6.036, 6.383, 23.017], [5.934, 4.123, 17.582], [10.518, 10.376, 13.863], [8.701, 8.134, 21.919], [8.828, 4.64, 19.725], [7.286, 9.883, 21.432], [4.692, 10.086, 19.276], [4.571, 6.384, 21.617], [10.149, 4.636, 23.438], [7.628, 8.571, 16.963], [2.09, 8.135, 23.383], [0.85, 1.309, 19.554], [9.817, 6.385, 21.624], [0.27, 6.275, 19.408], [7.645, 0.692, 18.095], [0.647, 2.958, 17.686], [3.457, 4.633, 21.902], [7.906, 7.189, 14.047], [0.833, 4.301, 19.715], [2.043, 2.884, 21.419], [3.998, 8.139, 19.664], [2.09, 4.629, 23.376], [4.398, 6.244, 19.09], [3.459, 1.132, 21.902], [8.705, 4.634, 21.917], [10.15, 1.133, 23.437], [9.819, 2.886, 21.624], [0.795, 9.88, 23.009], [3.981, 10.046, 17.365], [8.707, 1.133, 21.914], [2.09, 1.13, 23.373], [1.567, 10.474, 16.047], [10.512, 3.192, 15.895], [2.041, 6.388, 21.424], [10.148, 8.13, 23.441], [7.292, 2.888, 21.43], [6.426, 6.406, 18.895], [6.951, 1.327, 16.311], [3.339, 4.998, 14.811], [5.433, 6.184, 14.166], [9.032, 9.118, 11.734], [3.046, 9.607, 13.84], [7.615, 2.449, 14.838], [8.414, 3.545, 13.424], [5.55, 5.261, 15.807], [2.254, 2.899, 13.198], [6.966, 6.282, 16.241], [7.642, 7.791, 18.65], [2.735, 8.094, 15.925], [9.605, 10.262, 17.516], [3.165, 9.848, 15.721], [5.426, 8.803, 15.086], [1.5, 2.497, 14.709], [0.757, 5.201, 15.679], [3.49, 1.137, 19.802], [8.13, 9.721, 14.865], [8.761, 4.362, 15.984], [9.883, 9.941, 15.631], [10.553, 9.927, 12.22], [9.123, 6.491, 18.04], [7.08, 8.267, 15.251], [4.065, 2.713, 13.332]]}, "run_times": ["melt and quench of 2 cells with the learned potential PET-MAD, 64 runs (170 atoms): 3,708 to 6,446 s each on 4 vCPUs (AMD EPYC).", "r²SCAN relaxation, 128 runs (170 atoms): 111 to 1,023 s each on 16 vCPUs (AMD EPYC, Intel Xeon).", "HSE06 single point, 4 runs (170 atoms): 633 to 946 s each on 16 vCPUs (AMD EPYC, Intel Xeon)."]}